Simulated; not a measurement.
{"subject": "Diffusion of one In adatom at an A step (with a square microfacet) of Re(0001)", "series": ["Adatoms at an A step (with a square microfacet) of Re(0001), in which the adatom changes", "In adatoms at an A step (with a square microfacet) of metals' close-packed faces, in which the substrate's metal changes"], "substrate": "The cell has Re₁₀₈ and one adatom, in 8.25 × 19.58 Å at 90°, and is 24.9 Å high. It was cut from the hcp crystal (a = 2.752 Å in r²SCAN+rVV10, and r²SCAN+rVV10's c/a of 1.618), with close-packed rows along x, and its lowest 54 atoms are held. The slab is the vicinal (1 0 -1 8) face, whose straight steps have no kinks and lie only four or five rows apart. The clean slab was relaxed in each semilocal method, also from one random shake, which found nothing lower by over 0.02 eV. No other reconstruction was tried, whatever the real face does.", "method": {"r²SCAN+rVV10": "Plane-wave PAW in the DFT code, with a cutoff of 450 eV (the middle of a smooth one), 4 × 2 k-points shifted off Γ, Gaussian smearing of 0.15 eV extrapolated to zero, and a dipole correction. Sites and saddles were run without spin, unless a test of each found a lower magnetic state. Each site and saddle is converged to 0.03 eV/Å on DFT's own forces, and each saddle's DFT curvature along its path is negative or nearly zero, unless a doubt says otherwise. Forces had an SCF tolerance of 1e-6 eV an atom, which is looser than the default. Each energy had the default, and the program's search for lower electronic states.", "PBEsol": "Converged in the same way at its own lattice constant (-0.0%), with a cutoff of 420 eV. Its points began at r²SCAN+rVV10's, and it had no search of its own for other sites or paths.", "RPBE": "Converged in the same way at its own lattice constant (+1.2%), with a cutoff of 420 eV. Its points began at r²SCAN+rVV10's, and it had no search of its own for other sites or paths.", "search": "The learned potential PET-MAD-S v1.6.0, corrected to this case's 65 r²SCAN+rVV10 points, proposed the structures. From 17 unlike places it found 6 sites and traced 5 paths between sites, and 3 exchanges with one surface atom, of which DFT followed the lowest if it came within about 0.6 eV of the hops. Every energy here is DFT's, but which sites a saddle joins, and the stability of each point in other directions, rest on that corrected potential.", "left_out": "The energies have no zero-point or thermal part, and no spin–orbit coupling. The cell is neutral, and the surface has no defects but those named."}, "known_errors": ["Against 5 measured barriers along steps, r²SCAN+rVV10's median error is 35% (0.27 eV), and against 10 measured Ehrlich–Schwoebel barriers it is 0.15 eV (120% of their mean size), with 0.68 eV the worst. PBEsol's are 39% and 136%, and RPBE's 30% and 98%. Always guessing the median measured value would err by 18% and 0.05 eV (44%), so both miss our marks. It was noticed afterwards that one measured descent probably counts from a trap at the step's brink. Counted so, r²SCAN+rVV10's median error falls to 0.10 eV (85%), which still misses. Real steps have kinks, at which descent can be easier. On flat faces, mostly of metals, r²SCAN+rVV10's barriers have a median error of 26% against 87 measurements, which misses our mark of 20%.", "Against 26 measured adsorption energies of metal atoms, nearly all on metals, r²SCAN+rVV10's median error is 26% (0.53 eV; always guessing the measured median gives 15%), and it binds too strongly in 21. That misses our mark of 10%.", "A harder search from other starts, begun on another potential, was made for 7 random cases of this sort (1 slower one had not ended, and may do worse). It changed none of 27 barriers by over 0.03 eV, and 1 more had a value in only one of the searches. Rearranged structures are only met by chance, and it met one over 0.1 eV below the usual search's lowest in none of those cases.", "In 4 random cases at steps, one more layer with a finer k-mesh and more vacuum changed barriers by a mean of 0.02 eV (4% of their mean size) and at most 0.05 eV, and adsorption energies by a mean of 0.01 eV (1% or less of their mean size) and at most 0.01 eV. It changed one case's Ehrlich–Schwoebel barriers by more, from +0.09 to -0.06 eV by a hop, and from -0.07 to -0.16 by exchange. Wider terraces weren't tried. "], "meanings": "An adsorption energy is from the clean slab and the free atom, and is negative where the atom binds. The terrace's hop runs along the step, between the first and second rows behind the edge's own. A barrier for descending counts from the lowest site at the brink, or from the terrace's if the brink has none. An Ehrlich–Schwoebel barrier is the descent's saddle less that of the terrace's hop. In an exchange the adatom takes the place of an atom of the edge, and pushes it out to the step's foot. Exchange on the terrace and along the foot isn't covered, though on some (100) faces it is the terrace's easier move.", "energies_eV": {"barrier for hopping on the terrace": {"r²SCAN+rVV10": 0.077, "PBEsol": 0.061, "RPBE": 0.049}, "barrier for hopping along the step's foot": {"r²SCAN+rVV10": 0.336, "PBEsol": 0.337, "RPBE": 0.265}, "barrier for descending by a hop": {"r²SCAN+rVV10": 0.175, "PBEsol": 0.186, "RPBE": 0.108}, "Ehrlich–Schwoebel barrier, by a hop": {"r²SCAN+rVV10": 0.208, "PBEsol": 0.197, "RPBE": 0.157}, "barrier for descending by exchange": {"r²SCAN+rVV10": 0.683, "PBEsol": 0.804, "RPBE": 0.796}, "Ehrlich–Schwoebel barrier, by exchange": {"r²SCAN+rVV10": 0.715, "PBEsol": 0.815, "RPBE": 0.845}, "energy at the step's foot, from the terrace": {"r²SCAN+rVV10": -0.794, "PBEsol": -0.799, "RPBE": -0.57}, "adsorption energy at the step's foot": {"r²SCAN+rVV10": -4.038, "PBEsol": -4.025, "RPBE": -3.053}}, "agreement_between_methods": ["The barrier for hopping along the step's foot spans 0.072 eV among these 3 methods, or 23% of their mean size.", "The adsorption energy at the step's foot spans 0.985 eV among these 3 methods, or 27% of their mean size.", "Of descent by a hop and descent by exchange, descent by a hop is lower in r²SCAN+rVV10, PBEsol and RPBE.", "They agree on the sign of each energy that more than one of them gives."], "rates_per_second": {"about": "At 25, 100, 250 and 400 °C, for crossing one copy of that saddle from the site that its barrier counts from, by transition-state theory with no tunnelling or recrossing. Every method takes r²SCAN+rVV10's prefactors, which treat the adatom alone, on a held slab, as a quantum harmonic oscillator. The prefactors haven't been checked against measurements, and an error of 0.1 eV in a barrier changes a rate 49-fold at 25 °C and 5.6-fold at 400 °C.", "hopping on the terrace": {"prefactor": "1.1e12, 1.1e12, 1.1e12, 1.1e12 (from vibrations of 1.3, 1.4 and 3.3 THz at the site, and 1.6 and 3.2 THz across the saddle)", "note": "The barrier is under 3 kT from 25 °C in r²SCAN+rVV10, PBEsol and RPBE. The motion is then no longer by separate hops, and the rate is only a scale.", "r²SCAN+rVV10": "5.6e10, 1.0e11, 2.0e11, 3.0e11", "PBEsol": "1.0e11, 1.7e11, 2.9e11, 3.9e11", "RPBE": "1.7e11, 2.5e11, 3.8e11, 4.8e11", "fastest_over_slowest": "3, 2.4, 1.9, 1.6"}, "hopping along the step's foot": {"prefactor": "2.5e12, 2.5e12, 2.5e12, 2.5e12 (from vibrations of 2.2, 3.1 and 3.6 THz at the site, and 2.7 and 3.7 THz across the saddle)", "r²SCAN+rVV10": "5.2e6, 7.2e7, 1.4e9, 7.5e9", "PBEsol": "5.0e6, 7.0e7, 1.4e9, 7.4e9", "RPBE": "8.2e7, 6.5e8, 6.9e9, 2.6e10", "fastest_over_slowest": "16, 9.4, 4.9, 3.5"}, "descending by a hop": {"prefactor": "9.8e11, 9.8e11, 9.8e11, 9.8e11 (from vibrations of 1.4, 1.5 and 3.6 THz at the site, and 2.2 and 3.7 THz across the saddle)", "note": "The barrier is under 3 kT from 250 °C in RPBE. The motion is then no longer by separate hops, and the rate is only a scale.", "r²SCAN+rVV10": "1.1e9, 4.3e9, 2.0e10, 4.8e10", "PBEsol": "7.0e8, 3.0e9, 1.6e10, 4.0e10", "RPBE": "1.5e10, 3.4e10, 9.0e10, 1.5e11", "fastest_over_slowest": "21, 11, 5.6, 3.8"}, "descending by exchange": {"prefactor": "1.1e12, 1.1e12, 1.1e12, 1.1e12 (assumed to be that for hopping on the terrace, so these rates may be tenfold off or more)", "r²SCAN+rVV10": "3.2e0, 6.7e2, 3.0e5, 8.7e6", "PBEsol": "2.9e-2, 1.6e1, 2.0e4, 1.1e6", "RPBE": "3.9e-2, 2.0e1, 2.4e4, 1.2e6", "fastest_over_slowest": "1.1e2, 43, 15, 8.1"}}, "sites_and_saddles_in_r²SCAN+rVV10": {"terrace site": {"nearest_neighbours_A": "2 Re at 2.86, 1 Re at 2.87", "distance_beyond_the_edge's_row_A": -3.88, "height_over_the_edge's_row_A": 2.48, "most_displaced_atom_of_the_slab": "Re, by 0.06 Å", "adatom's_Bader_charge_e": 0.31, "adatom's_Hirshfeld_moment_muB": 0.0, "change_in_the_work_function_eV": -0.18, "atoms_around_the_adatom_A": "In 0.00 0.00 0.00; Re 1.41 -0.30 -2.47; Re -1.41 -0.30 -2.47; Re 0.00 2.08 -1.97; Re 2.74 2.04 -2.02; Re -2.74 2.04 -2.02; Re 0.00 -2.58 -3.08"}, "saddle on the terrace": {"energy_over_the_terrace_site_eV": 0.077, "nearest_neighbours_A": "1 Re at 2.79, 1 Re at 2.82, 1 Re at 3.18", "distance_beyond_the_edge's_row_A": -3.36, "height_over_the_edge's_row_A": 2.51, "most_displaced_atom_of_the_slab": "Re, by 0.06 Å", "adatom's_Bader_charge_e": 0.31, "adatom's_Hirshfeld_moment_muB": 0.0, "change_in_the_work_function_eV": -0.17, "adatom's_rough_share_of_the_motion_along_the_path": 0.98, "atoms_around_the_adatom_A": "In 0.00 0.00 0.00; Re 0.45 -0.81 -2.63; Re -0.98 1.58 -2.13; Re 1.80 1.53 -2.13; Re -2.31 -0.77 -2.63; Re 0.41 3.83 -1.67; Re 3.18 -0.77 -2.65"}, "site at the brink": {"energy_over_the_terrace_site_eV": 0.11, "nearest_neighbours_A": "1 Re at 2.82, 2 Re at 2.84", "distance_beyond_the_edge's_row_A": -1.4, "height_over_the_edge's_row_A": 2.38, "most_displaced_atom_of_the_slab": "Re, by 0.11 Å", "adatom's_Bader_charge_e": 0.3, "adatom's_Hirshfeld_moment_muB": 0.0, "change_in_the_work_function_eV": -0.2, "atoms_around_the_adatom_A": "In 0.00 0.00 0.00; Re 0.00 2.01 -1.98; Re -1.41 -0.43 -2.43; Re 1.41 -0.43 -2.43; Re -2.73 1.88 -2.00; Re 2.73 1.89 -2.00; Re 0.00 -2.70 -2.97"}, "saddle of the descent by a hop": {"energy_over_the_terrace_site_eV": 0.285, "nearest_neighbours_A": "2 Re at 2.75", "distance_beyond_the_edge's_row_A": 0.57, "height_over_the_edge's_row_A": 2.27, "most_displaced_atom_of_the_slab": "Re, by 0.12 Å", "adatom's_Bader_charge_e": 0.27, "adatom's_Hirshfeld_moment_muB": 0.0, "change_in_the_work_function_eV": -0.16, "adatom's_rough_share_of_the_motion_along_the_path": 0.99, "atoms_around_the_adatom_A": "In 0.00 0.00 0.00; Re 1.49 -0.08 -2.32; Re -1.49 -0.08 -2.32; Re 0.00 -2.33 -2.79; Re 0.00 -0.33 -4.48; Re 2.75 -2.35 -2.81; Re -2.75 -2.35 -2.81; Re -1.38 2.03 -3.90; Re 1.38 2.03 -3.90"}, "saddle of the descent by exchange": {"energy_over_the_terrace_site_eV": 0.792, "nearest_neighbours_A": "1 Re at 2.76, 1 Re at 2.78, 1 Re at 2.86, 1 Re at 2.90", "distance_beyond_the_edge's_row_A": -0.39, "height_over_the_edge's_row_A": 1.56, "most_displaced_atom_of_the_slab": "Re, by 1.69 Å, with its neighbours 2 Re at 2.42, 1 Re at 2.52, 1 Re at 2.61, 1 In at 2.76 Å", "adatom's_Bader_charge_e": 0.15, "adatom's_Hirshfeld_moment_muB": 0.0, "change_in_the_work_function_eV": -0.03, "adatom's_rough_share_of_the_motion_along_the_path": 0.2, "atoms_around_the_adatom_A": "In 0.00 0.00 0.00; Re 1.38 1.96 -1.36; Re -1.20 -1.69 -1.86; Re -2.39 0.66 -1.42; Re 1.61 -1.57 -1.83; Re 3.32 0.51 -1.32; Re -1.14 0.40 -3.57; Re 1.61 0.46 -3.48"}, "site at the step's foot": {"energy_over_the_terrace_site_eV": -0.794, "nearest_neighbours_A": "2 Re at 2.87, 3 Re at 2.90", "distance_beyond_the_edge's_row_A": 2.46, "height_over_the_edge's_row_A": 0.37, "most_displaced_atom_of_the_slab": "Re, by 0.08 Å", "adatom's_Bader_charge_e": 0.24, "adatom's_Hirshfeld_moment_muB": 0.0, "change_in_the_work_function_eV": -0.01, "atoms_around_the_adatom_A": "In 0.00 0.00 0.00; Re 1.40 -2.33 -0.90; Re -1.40 -2.33 -0.90; Re 0.00 2.05 -2.05; Re 1.45 -0.23 -2.50; Re -1.45 -0.23 -2.50; Re 0.00 -2.61 -3.07; Re 2.75 2.08 -2.11; Re -2.75 2.08 -2.11"}, "saddle along the step's foot": {"energy_over_the_terrace_site_eV": -0.458, "nearest_neighbours_A": "1 Re at 2.77, 1 Re at 2.82, 2 Re at 3.07", "distance_beyond_the_edge's_row_A": 2.77, "height_over_the_edge's_row_A": 0.35, "most_displaced_atom_of_the_slab": "Re, by 0.18 Å", "adatom's_Bader_charge_e": 0.29, "adatom's_Hirshfeld_moment_muB": 0.0, "change_in_the_work_function_eV": -0.04, "adatom's_rough_share_of_the_motion_along_the_path": 0.97, "atoms_around_the_adatom_A": "In 0.00 0.00 0.00; Re 0.00 -0.59 -2.71; Re 0.00 -2.67 -0.90; Re 1.37 1.75 -2.11; Re -1.37 1.75 -2.11; Re 2.75 -0.55 -2.53; Re -2.76 -0.55 -2.53; Re 2.75 -2.60 -0.97; Re -2.75 -2.60 -0.97"}}, "clean_surface": {"work_function_eV": {"r²SCAN+rVV10": 4.76, "PBEsol": 4.76, "RPBE": 4.5}}, "free_atom": {"moment_muB": {"r²SCAN+rVV10": 1.0, "PBEsol": 1.0, "RPBE": 1.0}}, "run_times": ["r²SCAN+rVV10 relaxation of a bulk metal in the DFT code (2 atoms): 15 s on 8 vCPUs (AMD EPYC).", "r²SCAN+rVV10 relaxation of a clean slab (108 atoms): 1,430 s on 16 vCPUs (Intel Xeon).", "search for sites and paths on the learned potential PET-MAD-S v1.6.0 (109 atoms): 361 s on 8 vCPUs (AMD EPYC).", "r²SCAN+rVV10 single points that steer the search in the DFT code, 6 runs (109 atoms): 10 to 23 s each on one H100.", "search for sites and paths on the learned potential PET-MAD-S v1.6.0, corrected to the DFT points so far, 5 runs (109 atoms): 339 to 605 s each on 8 vCPUs (AMD EPYC, Intel Xeon).", "r²SCAN+rVV10 points that settle a minimum, and its search for lower states, in the DFT code, 4 runs (109 atoms): 60 to 81 s each on one H100.", "r²SCAN+rVV10 points that settle a saddle, and its search for lower states, in the DFT code, 6 runs (109 atoms): 72 to 156 s each on one H100.", "r²SCAN+rVV10 single point of a clean slab, with the search for lower states, in the DFT code (108 atoms): 2,062 s on 16 vCPUs (Intel Xeon).", "r²SCAN+rVV10 states of a free atom in the DFT code (1 atoms): 169 s on 8 vCPUs (AMD EPYC).", "r²SCAN+rVV10 single points for the adatom's vibrations in the DFT code, 6 runs (109 atoms): 29 to 33 s each on one H100.", "PBEsol relaxation of a bulk metal in the DFT code (2 atoms): 9 s on 8 vCPUs (AMD EPYC).", "PBEsol relaxation of a clean slab, 2 runs (108 atoms): 100 to 880 s each on 16 vCPUs (Intel Xeon 6975P-C).", "PBEsol single point of a clean slab, with the search for lower states, in the DFT code (108 atoms): 758 s on 16 vCPUs (Intel Xeon).", "PBEsol states of a free atom in the DFT code (1 atoms): 49 s on 8 vCPUs (AMD EPYC).", "PBEsol points that settle a minimum, and its search for lower states, in the DFT code, 3 runs (109 atoms): 36 to 74 s each on one H100.", "PBEsol points that settle a saddle, and its search for lower states, in the DFT code, 5 runs (109 atoms): 40 to 63 s each on one H100.", "RPBE relaxation of a bulk metal in the DFT code (2 atoms): 8 s on 8 vCPUs (AMD EPYC).", "RPBE relaxation of a clean slab, 2 runs (108 atoms): 94 to 1,008 s each on 16 vCPUs (Intel Xeon, Intel Xeon 6975P-C).", "RPBE single point of a clean slab, with the search for lower states, in the DFT code (108 atoms): 627 s on 16 vCPUs (Intel Xeon).", "RPBE states of a free atom in the DFT code (1 atoms): 86 s on 8 vCPUs (AMD EPYC).", "RPBE points that settle a minimum, and its search for lower states, in the DFT code, 3 runs (109 atoms): 43 to 61 s each on one H100.", "RPBE points that settle a saddle, and its search for lower states, in the DFT code, 5 runs (109 atoms): 44 to 131 s each on one H100."]}